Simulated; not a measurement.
{"formula": "CuScS2", "space_group": "Pnma", "property": "phonon spectrum", "method": {"name": "harmonic phonons by finite displacements in r²SCAN", "program": "The DFT code for the forces and phonopy 4.13 for the interpolation, with our own scripts for the force constants and sums", "known_error": "In our tests of r²SCAN on insulators without moments, the highest optical frequency at Γ, without any longitudinal shift, was typically 1.3% from the measured one (91 crystals) and the entropy at 298 K 1.2% (62), with nine in ten within about 6 and 4%, but one soft polar mode was 30% too low."}, "notes": ["The force constants are from frozen waves at 8 distinct wavevectors, on a superlattice that is at least 7 Å across.", "The LO–TO splitting is from Born charges and ε∞ found by perturbation theory with r²SCAN.", "The optical frequencies at Γ are without the shift of the longitudinal modes.", "On a superlattice under 10 Å across the displacements may be off by 5% or more, since it has few of the long waves on which they rest.", "The sums over the modes are given whether or not the crystal survives to each temperature, and leave out anharmonicity and thermal expansion.", "An instability between the calculated wavevectors could be missed, as could a weak one to a uniform strain.", "The Debye temperature is that of a Debye spectrum with the same mean frequency, and can lie far from the usual one, which rests on the sound waves.", "The dispersion's lines are in the reciprocal axes of the conventional cell, and run from Γ up to the wave that doubles the primitive cell. A point with * is interpolated, which is least sure for the lowest branches, and can make a real mode imaginary. At ζ = 0 the longitudinal modes have their shift for that direction. On a superlattice under 10 Å across, a low mode with * can be off by half or more, as one was in our test of HfVGe.", "Wavevectors q are in the reciprocal axes of the conventional cell.", "The remaining notes are on the crystal's structure and ground state.", "r²SCAN puts Cu's and Ag's filled d levels too high, so such a compound's gap is typically 0.6 to 1.1 eV too narrow, and can close."], "caution": "The crystal's structure or ground state is in some doubt; see the notes after the results.", "structure": {"cell": {"a": 12.73, "b": 3.758, "c": 6.075}, "sites": [["Cu", "4c", 0.0506, 0.25, 0.1165], ["Sc", "4c", 0.3668, 0.25, -0.0073], ["S", "4c", 0.0413, 0.25, 0.7354], ["S", "4c", 0.212, 0.25, 0.271]], "relaxed_in": "r²SCAN", "starting_structure": "a guess, made by putting other elements into another crystal's structure, and relaxing or resizing it with learned potentials"}, "values": {"has_imaginary_modes": false, "highest_frequency_cm-1": 397, "optical_frequencies_at_gamma_cm-1": [53, 78, 81, 82, 86, 88, 93, 93, 94, 103, 103, 110, 115, 121, 128, 158, 166, 171, 208, 213, 217, 217, 219, 239, 240, 242, 243, 249, 252, 253, 255, 258, 261, 269, 271, 273, 275, 307, 318, 337, 337, 349, 350, 358, 396], "highest_longitudinal_frequency_at_gamma_cm-1": 397, "frequencies_at_zone_boundary_cm-1": {"q = (1/2, 0, 0)": [38, 38, 46, 46, 64, 64, 85, 85, 89, 89, 95, 95, 103, 103, 116, 116, 128, 128, 145, 145, 201, 201, 216, 216, 217, 217, 241, 241, 244, 244, 254, 254, 259, 259, 260, 260, 272, 272, 286, 286, 317, 317, 337, 337, 350, 350, 396, 396], "q = (0, 0, 1/2)": [68, 68, 70, 70, 71, 71, 80, 80, 100, 100, 105, 105, 109, 109, 111, 111, 118, 118, 154, 154, 187, 187, 215, 215, 216, 216, 238, 238, 242, 242, 257, 257, 257, 257, 267, 267, 268, 268, 280, 280, 294, 294, 344, 344, 355, 355, 371, 371], "q = (1/2, 0, 1/2)": [69, 69, 70, 70, 70, 70, 80, 80, 100, 100, 104, 104, 109, 109, 111, 111, 124, 124, 146, 146, 197, 197, 208, 208, 216, 216, 241, 241, 242, 242, 257, 257, 257, 257, 262, 262, 271, 271, 279, 279, 296, 296, 342, 342, 360, 360, 367, 367], "q = (0, 1/2, 1/2)": [73, 73, 80, 80, 91, 91, 91, 91, 103, 103, 107, 107, 124, 124, 128, 128, 139, 139, 164, 164, 225, 225, 226, 226, 244, 244, 247, 247, 259, 259, 263, 263, 268, 268, 283, 283, 287, 287, 295, 295, 307, 307, 316, 316, 341, 341, 344, 344], "q = (0, 1/2, 0)": [75, 75, 81, 81, 87, 87, 89, 89, 108, 108, 111, 111, 126, 126, 129, 129, 138, 138, 160, 160, 225, 225, 226, 226, 249, 249, 250, 250, 265, 265, 267, 267, 276, 276, 279, 279, 291, 291, 293, 293, 309, 309, 319, 319, 343, 343, 346, 346], "q = (1/2, 1/2, 1/2)": [77, 77, 77, 77, 91, 91, 91, 91, 104, 104, 104, 104, 127, 127, 127, 127, 152, 152, 152, 152, 224, 224, 224, 224, 250, 250, 250, 250, 255, 255, 255, 255, 277, 277, 277, 277, 293, 293, 293, 293, 311, 311, 311, 311, 343, 343, 343, 343], "q = (1/2, 1/2, 0)": [78, 78, 78, 78, 88, 88, 88, 88, 109, 109, 109, 109, 128, 128, 128, 128, 149, 149, 149, 149, 227, 227, 227, 227, 248, 248, 248, 248, 267, 267, 267, 267, 278, 278, 278, 278, 291, 291, 291, 291, 313, 313, 313, 313, 345, 345, 345, 345]}, "dispersion_cm-1": {"(ζ, 0, 0)": {"ζ = 0": [0, 0, 0, 53, 77, 81, 82, 87, 88, 93, 93, 94, 103, 103, 110, 120, 121, 128, 158, 166, 171, 208, 214, 217, 217, 219, 240, 243, 243, 249, 252, 253, 255, 258, 261, 267, 269, 271, 273, 297, 316, 318, 337, 337, 349, 350, 396, 397], "ζ = 1/4*": [20, 24, 36, 49, 66, 78, 84, 87, 87, 92, 94, 97, 98, 108, 110, 120, 121, 133, 145, 154, 189, 207, 215, 217, 217, 217, 240, 243, 243, 247, 253, 254, 254, 258, 261, 264, 272, 272, 275, 294, 316, 317, 337, 337, 349, 350, 396, 397], "ζ = 1/2": [38, 38, 46, 46, 64, 64, 85, 85, 89, 89, 95, 95, 103, 103, 116, 116, 128, 128, 145, 145, 201, 201, 216, 216, 217, 217, 241, 241, 244, 244, 254, 254, 259, 259, 260, 260, 272, 272, 286, 286, 317, 317, 337, 337, 350, 350, 396, 396]}, "(0, ζ, 0)": {"ζ = 0": [0, 0, 0, 53, 77, 81, 82, 87, 88, 93, 93, 94, 103, 103, 110, 115, 121, 128, 158, 166, 171, 208, 213, 217, 219, 233, 239, 240, 243, 243, 249, 252, 255, 258, 261, 269, 271, 273, 275, 307, 318, 337, 337, 349, 350, 356, 358, 396], "ζ = 1/4*": [61, 63, 74, 75, 78, 84, 85, 87, 95, 97, 99, 107, 110, 122, 125, 138, 150, 150, 161, 173, 199, 200, 201, 218, 239, 242, 246, 250, 251, 254, 261, 261, 262, 270, 271, 274, 281, 283, 290, 293, 309, 319, 331, 332, 348, 348, 357, 360], "ζ = 1/2": [75, 75, 81, 81, 87, 87, 89, 89, 108, 108, 111, 111, 126, 126, 129, 129, 138, 138, 160, 160, 225, 225, 226, 226, 249, 249, 250, 250, 265, 265, 267, 267, 276, 276, 279, 279, 291, 291, 293, 293, 309, 309, 319, 319, 343, 343, 346, 346]}, "(0, 0, ζ)": {"ζ = 0": [0, 0, 0, 53, 77, 81, 82, 87, 88, 93, 93, 94, 103, 103, 110, 115, 121, 128, 159, 169, 171, 208, 213, 217, 217, 219, 239, 240, 243, 243, 250, 252, 253, 255, 258, 261, 271, 273, 275, 304, 307, 319, 337, 337, 350, 358, 388, 396], "ζ = 1/4*": [40, 47, 59, 63, 80, 80, 82, 86, 86, 87, 100, 103, 106, 106, 108, 117, 118, 119, 149, 168, 178, 202, 208, 216, 217, 219, 234, 241, 243, 247, 254, 255, 255, 257, 257, 260, 270, 273, 276, 293, 298, 312, 335, 348, 355, 356, 377, 383], "ζ = 1/2": [68, 68, 70, 70, 71, 71, 80, 80, 100, 100, 105, 105, 109, 109, 111, 111, 118, 118, 154, 154, 187, 187, 215, 215, 216, 216, 238, 238, 242, 242, 257, 257, 257, 257, 267, 267, 268, 268, 280, 280, 294, 294, 344, 344, 355, 355, 371, 371]}}, "density_of_states": {"bin_width_cm-1": 20, "percent_of_modes": [0, 0, 1, 8, 11, 9, 6, 5, 2, 2, 5, 5, 12, 11, 7, 5, 3, 7, 1, 0]}, "mean_frequency_cm-1": 205, "mean_frequency_by_element_cm-1": {"Cu": 112, "Sc": 200, "S": 253}, "debye_temperature_of_the_mean_frequency_K": 393, "widest_gap_cm-1": 0, "zero_point_energy_meV_per_atom": 38.1, "vibrational_free_energy_meV_per_atom": {"50 K": 38, "100 K": 35, "200 K": 19, "298 K": -7, "600 K": -128, "1000 K": -348}, "vibrational_entropy_J_per_K_mol_atoms": {"50 K": 2.7, "100 K": 9.1, "200 K": 21.0, "298 K": 29.6, "600 K": 46.2, "1000 K": 58.8}, "isochoric_heat_capacity_J_per_K_mol_atoms": {"50 K": 5.7, "100 K": 13.2, "200 K": 20.4, "298 K": 22.7, "600 K": 24.4, "1000 K": 24.7}, "isochoric_specific_heat_at_298_K_J_per_g_K": 0.526, "mean_on_site_force_constant_N_per_m": {"Cu": 61, "Sc": 123, "S": 132}, "rms_displacement_along_one_axis_at_298_K_Å": {"Cu": 0.12, "Sc": 0.088, "S": 0.086}, "rms_displacement_along_one_axis_at_0_K_Å": {"Cu": 0.053, "Sc": 0.048, "S": 0.05}, "rms_displacement_by_axis_at_298_K_Å": {"Cu": {"a": 0.123, "b": 0.126, "c": 0.109}, "Sc": {"a": 0.089, "b": 0.084, "c": 0.09}, "S": {"a": 0.087, "b": 0.084, "c": 0.087}}}, "ground_state": {"method": "r²SCAN", "program": "dft", "energy_above_hull_meV_per_atom": 12, "magnetic_order": "none"}, "notes_on_the_results": {"notes": ["The zone's boundary is listed only where a wave doubles the cell. The softest mode there has 51% of its kinetic energy on Cu, 29% on S and 20% on Sc, and moves the atoms mostly along b. Cu moves furthest.", "The spectrum has no gap wider than 6 cm⁻¹.", "The remaining notes are on the crystal's structure and ground state.", "The crystal lies 12 meV per atom above another structure of this formula, a measured one (COD 1527295) in space group P3m1."]}, "run_times": {"this_property": ["r²SCAN single point (16 atoms, 96 k-points): 39 s on 4 vCPUs (Intel Xeon).", "r²SCAN single point, 64 runs: from 8 s (16 atoms, 96 k-points) to 77 s (32 atoms, 48 k-points) on 16 vCPUs, summing to 42 min.", "r²SCAN DFPT permittivity and Born charges with their ground state (16 atoms, 60 k-points, further k-points of its own for the field's response): 36 s on 16 vCPUs (AMD EPYC).", "phonopy, phonon spectrum and thermal properties from given force constants (16 atoms): 3 s on 4 vCPUs (AMD EPYC).", "phonopy, phonon density of states from given force constants (16 atoms): 1 s on 4 vCPUs (AMD EPYC).", "phonopy, phonon dispersion from given force constants (16 atoms): 1 s on 4 vCPUs (AMD EPYC).", "Together these used 11 vCPU-hours."]}}